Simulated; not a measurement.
{"formula": "InGa3As4", "space_group": "P-43m", "property": "vacancy", "of": {"defect": "Ga vacancy", "charge": 0}, "method": {"name": "r²SCAN+rVV10 supercell, relaxed in a fixed cell", "program": "dft", "known_error": "In 25 pure metals the vacancy's energy was 0.3 eV from the measured one on average and up to 1.1 eV off, and five vacancies other than O's in compounds with a gap were 0.2 to 1.1 eV too low; no alloy or metallic compound was checked, and of magnetic compounds only two oxides, whose O vacancies were 0.3 and 0.9 eV too high."}, "notes": ["It is in a supercell of 64 atoms that repeats every 11.5 Å.", "In the compound the chemical potential of Ga is at most its element's, and wherever it is lower, the vacancy costs less by as much.", "This functional tends to spread holes that may really be localised, with a distortion and a deep level, and no starting structure was made to localise a single one.", "Only the neutral defect was calculated, though in a crystal with a gap a charged one may cost less."], "caution": "Some of these results are doubtful; see the notes after them.", "values": {"formation_energy_with_its_atom_put_in_its_element_eV": 3.53, "the_same_with_no_atom_moved_eV": 3.92, "element_as": "α-Ga (space group Cmce)", "change_of_net_moment_muB": 1.1}, "structure": {"cell": {"a": 5.757}, "sites": [["In", "1a", 0, 0, 0], ["Ga", "3c", 0, 0.5, 0.5], ["As", "4e", 0.2596, 0.2596, 0.2596]], "relaxed_in": "r²SCAN+rVV10", "starting_structure": "an ordered model of a disordered alloy, made by putting other elements into a structure from the Materials Project or the Crystallography Open Database and relaxing it with the learned potential PET-OMat"}, "ground_state": {"method": "r²SCAN+rVV10", "program": "dft", "energy_above_hull_meV_per_atom": 20, "magnetic_order": "none"}, "notes_on_the_results": {"notes": ["Relaxing moves the nearest atoms: 4 As by 0.22 Å inwards. The distances that shorten by 0.4 Å or more, to under 3.6 Å, are 2 As–As from 3.91 to 3.44 Å.", "The crystal's gap in r²SCAN+rVV10 is 0.62 eV, and the vacancy leaves 3.0 holes in the valence band or near it. Electrons or holes crowd the band of so small a cell, and an estimate of that, 0.12 eV, has been taken off the energy. Even so, the vacancy's energy can lie 0.5 eV from a lone one's.", "A learned potential (PET-OMat) gave DFT its first guess, and found no other low minimum by pushing the atoms around this vacancy. Two further starting structures for DFT had a new bond between two of the vacancy's anions. Those gave no clearly lower form.", "The remaining notes are on the crystal's structure and ground state.", "At its size, the gap in r²SCAN+rVV10 is typically 20 to 40% too narrow, by our tests, and can be under half the real one."]}, "run_times": {"this_property": ["The learned potential PET-OMat, relaxations of a supercell with a vacancy (63 atoms, 1 defect position): 48 s on 16 vCPUs (AMD EPYC).", "r²SCAN+rVV10 relaxation in a fixed cell, 7 runs (2×2×2 k-mesh): from 44 s (64 atoms, 4 steps) to 2.1 min (63 atoms, spin-polarised, 4 steps) on 16 vCPUs (AMD EPYC), summing to 9.8 min.", "r²SCAN+rVV10 single point, 8 runs (63 atoms, spin-polarised): from 39 s (2×2×2 k-mesh) to 2.2 min (32 k-points) on 16 vCPUs (AMD EPYC), summing to 9.5 min.", "r²SCAN+rVV10 single point (8 atoms, 4×4×4 k-mesh): 10 s on 4 vCPUs (AMD EPYC).", "Together these used 5.4 vCPU-hours.", "Its runs, timed or not, include those on the perfect crystal, but not any shared ones behind its element's energy."]}}